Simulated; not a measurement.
{"formula": "Sc2RhCu", "space_group": "Fm-3m", "property": "plasma frequency and Fermi velocity", "method": {"name": "r²SCAN", "program": "The DFT code and BoltzTraP2 26.3.1", "known_error": "In our tests on 28 metals, its plasma frequencies missed the measured ones by 13% in the median and were mostly too high, most of all in the magnets Fe and FeSn, at 1.7 and 2.6 times the measured."}, "notes": ["BoltzTraP2 interpolated the bands from 120 irreducible k-points. The sums over the Fermi surface are at 300 K, without spin–orbit coupling. The plasma frequency is Drude's, unscreened. All electrons are taken to have one mean free path λ, which isn't calculated. Correlations that make electrons heavier are left out."], "values": {"plasma_frequency_eV": 5.59, "rms_fermi_velocity_1e5_m_per_s": 5.73, "resistivity_times_mean_free_path_1e-16_ohm_m2": 9.27}, "structure": {"cell": {"a": 6.451}, "sites": [["Sc", "8c", 0.25, 0.25, 0.25], ["Rh", "4a", 0, 0, 0], ["Cu", "4b", 0.5, 0.5, 0.5]], "relaxed_in": "r²SCAN", "starting_structure": "a calculated one from the Materials Project"}, "ground_state": {"method": "r²SCAN", "program": "dft", "energy_above_hull_meV_per_atom": 17, "magnetic_order": "none"}, "notes_on_the_results": {"notes": ["On their own k-mesh, these sums have 0.61 states per eV and atom at the Fermi level.", "The remaining notes are on the crystal's structure and ground state.", "Another structure of this formula, one from Alexandria in space group Pmma, lies 16 meV per atom below the crystal."]}, "run_times": {"this_property": ["r²SCAN single point with band energies, 3 runs (4 atoms, 9×9×9 k-mesh): from 6 s (bands at 47 k-points) to 9 s (bands at 320 k-points) on 4 vCPUs (AMD EPYC), summing to 22 s.", "BoltzTraP2, band interpolation and Boltzmann transport, 2 runs (4 atoms, 4 bands): 11 s (120 irreducible k-points) and 12 s (47 irreducible k-points) on 4 vCPUs (AMD EPYC).", "Together these used 3.0 vCPU-minutes."]}}